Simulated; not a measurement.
{"formula": "Cu2SiSe3", "space_group": "Cc", "property": "point defect", "of": {"defect": "Cu vacancy", "site": ["Cu", "4a", 0, 0.0867, 0]}, "method": {"name": "r²SCAN supercell at one k-point, searched from several starting structures in PBEsol, corrected for its size, and set against HSE06's band edges", "program": "VASP 6.6.1, with our DFT code for the band edges and the permittivity, and pydefect 0.10.1 for the correction", "known_error": "This sort of defect wasn't checked systematically, but donors' levels deeper than 0.1 eV were 0.4 eV from measured ones on average, and anion vacancies' 0.6 eV; formation energies were 0.5 eV off for Schottky and Frenkel pairs, nearly all in halides, and a like calculation of neutral oxygen vacancies was 0.8 eV off."}, "notes": ["The remaining notes are on the crystal's structure and ground state.", "r²SCAN puts Cu's and Ag's filled d levels too high, so such a compound's gap is typically 0.6 to 1.1 eV too narrow, and can close."], "values": {"host_band_gap_eV": 1.4, "stable_charges": [0, -1], "transition_levels": [{"charges": "0/-1", "above_valence_band_eV": 0.05, "below_conduction_band_eV": 1.35, "kind": "shallow acceptor"}], "formation_energy_with_fermi_level_at_valence_band_top_eV": {"0": 0.64, "-1": 0.68}, "formation_energy_with_fermi_level_in_mid_gap_eV": -0.01, "growth_for_these_energies": {"favours_the_defect": "most", "chemical_potentials_from_elements_at_0_K_eV": {"Cu": -0.02}, "in_equilibrium_with": ["the phases into which the crystal would decompose, in its place", "solid Cu₃SiSe₄ from OQMD", "solid SiSe₂ (structure by analogy)"]}}, "structure": {"cell": {"a": 6.676, "b": 11.727, "c": 6.681, "beta": 108.48}, "sites": [["Cu", "4a", 0, 0.0867, 0], ["Cu", "4a", 0.0088, 0.2548, 0.5013], ["Si", "4a", 0.0262, 0.4151, 0.0227], ["Se", "4a", 0.3828, 0.4152, 0.1217], ["Se", "4a", 0.3876, 0.0786, 0.143], ["Se", "4a", 0.3875, 0.2418, 0.6251]], "relaxed_in": "r²SCAN", "starting_structure": "a calculated one from the Materials Project"}, "ground_state": {"method": "r²SCAN", "program": "our DFT code", "energy_above_hull_meV_per_atom": 19, "magnetic_order": "none"}, "notes_on_the_results": {"notes": ["Charges from +1 to −1 were calculated, in a supercell of 48 atoms whose images lie 10.2 Å apart. There, at one mean-value k-point, away from Γ, VASP relaxed seven defect structures with PBEsol, and then, with r²SCAN, the best at each charge that the defect held. A relaxation stops, often at its first step in the second functional, once it is predicted to gain under 4 meV more in the first or 8 meV in the second, and that gain is counted. One that runs out of steps may have up to 50 meV left. The size correction (after Kumagai and Oba) uses a static permittivity of 11.2 to 13.8 by axis. Of two sites it is on the one that is lowest at a charge of −1, by 0.01 eV in PBEsol. Its other charges were started only there, and on another site its levels may differ.", "Aligned by the mean electrostatic potential, HSE06's valence-band top lies 0.57 eV below r²SCAN's, and its conduction-band bottom 0.14 eV above r²SCAN's, whose gap is 0.68 eV with the supercell's settings. Unless it is said below, a deep level stays put while those edges move, so its depth changes by that edge's shift.", "The level (0/−1) is shallow: no deeper state of its hole was found by a search that began in PBEsol, and a hydrogen-like model with a calculated band mass of 0.51 free-electron masses binds it by roughly 0.046 eV.", "At a charge of −1, its 4 nearest Se (at first 2.39 to 2.46 Å away) move about 0.1 Å inwards.", "These energies put the crystal 19 meV per atom above its competing phases of other formulas, which is within the functional's error, so it is taken as level with them, which narrows the chemical potentials' range or fixes them.", "With the Fermi level less than 0.71 eV below the conduction-band bottom its energy is below zero, so it would form until it had pushed the Fermi level back."]}, "run_times": {"this_property": ["Our DFT code, r²SCAN single point (12 atoms, 36 k-points): 16 s on 4 vCPUs (AMD EPYC).", "Our DFT code, HSE06 single point with band energies (12 atoms, 4×4×4 k-mesh, bands at 1 k-point): 2.0 min on 16 vCPUs (AMD EPYC).", "Our DFT code, r²SCAN single point with band energies (12 atoms, 80 k-points, bands at 4 k-points): 26 s on 4 vCPUs (AMD EPYC).", "Our DFT code, r²SCAN DFPT Γ-point phonons, permittivity and Born charges with their ground state (12 atoms, 180 k-points, 180-point k-mesh for the density and further k-points of its own for the field's response): 3.1 min on 16 vCPUs (AMD EPYC).", "pydefect, finite-size charge corrections, 6 runs: 2 to 3 s each on 4 vCPUs (AMD EPYC), summing to 17 s.", "Its runs, timed or not, include those on the perfect crystal, and any on an element, but not those behind its hull of competing phases."]}}